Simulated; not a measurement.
{"formula": "CoMnCr2O6", "space_group": "R3", "property": "refractive index and optical absorption", "method": {"name": "r²SCAN+U by independent particles, moved to HSE06's gap, without excitons, local fields, phonons or spin–orbit coupling", "program": "dft", "known_error": "We have no test on magnets, and in our tests on 54 other crystals with direct gaps over 1.2 eV, it missed the refractive index measured below the gap by 3% on average."}, "notes": ["In a magnet one shift for all transitions is crude, and those within an ion's own shell, which colour many such crystals, are missing.", "The onsets share the error of HSE06's gap. In our tests on 44 magnetic insulators of 3d metals, HSE06 missed the measured gap, mostly an edge of absorption, by 0.7 eV on average, and was usually too wide.", "Coordinates of k are in the reciprocal axes of the conventional cell.", "The remaining notes are on the crystal's structure and ground state.", "In our tests on oxides, the gap in r²SCAN with a U missed measured ones by 0.5 eV on average, and was about as often too wide as too narrow.", "r²SCAN+U can choose the wrong magnetic order, or give one to a crystal that really has none."], "structure": {"cell": {"a": 4.991, "c": 13.526}, "sites": [["Co", "3a", 0, 0, 0], ["Mn", "3a", 0, 0, 0.486], ["Cr", "3a", 0, 0, 0.2886], ["Cr", "3a", 0, 0, 0.7948], ["O", "9b", 0.0157, 0.3003, 0.3919], ["O", "9b", 0.021, 0.6742, 0.5528]], "relaxed_in": "r²SCAN+U (U = 2.3 eV on Co, 1.7 eV on Mn and 1 eV on Cr)", "starting_structure": "a calculated one from the Alexandria database"}, "values": {"refractive_index_at_long_wavelengths": 2.49, "electronic_permittivity": 6.22, "refractive_index_at_589_nm": 2.75, "refractive_index_at_589_nm_by_polarisation": {"across c": 2.74, "along c": 2.76}, "birefringence_at_long_wavelengths": 0.01, "birefringence_at_589_nm": 0.017, "abbe_number": null, "onset_of_direct_absorption_at_1_per_μm_eV": 2.64, "onset_above_band_gap_eV": 0.02, "onset_of_direct_absorption_at_10_per_μm_eV": 2.72, "direct_absorption_at_589_nm_per_μm": 0, "efficiency_of_an_ideal_solar_cell_0.5_μm_thick_by_direct_absorption_percent": 9.7}, "ground_state": {"method": "r²SCAN+U", "program": "dft", "energy_above_hull_meV_per_atom": 27, "magnetic_order": "ferrimagnetic"}, "notes_on_the_results": {"notes": ["Every transition is moved up by 1.08 eV, which makes the least direct gap 2.64 eV, as in HSE06. That is also its band gap, to within 0.02 eV.", "The transition across r²SCAN+U's least direct gap, at the zone-boundary point k = (0, 0.5, 1), is weak: its Kane energy 2|p|²/m is 0.12 eV, as a mean over polarisations (0.17 across c and 0.02 along c). No transition at that point up to 3.0 eV higher has a mean Kane energy of 1 eV. But absorption is strong just above that gap, so the transition across the least direct gap doesn't describe the edge.", "Up to 10 eV, the mean ε₂, smoothed, has peaks of 6.5 at 3.0 eV, 5.8 at 4.7 eV and 6.8 at 6.4 eV.", "The mean index rises by 0.4091 from 656 to 486 nm, for an Abbe number of 4.3, which doesn't count, since the crystal absorbs at or near those wavelengths.", "Sunlight (AM1.5G) offers 4.8 mA/cm² above the band gap of 2.62 eV, of which a film 500 nm thick on a mirror, with no reflection at its front, absorbs 4.6. With only the radiative loss of a perfect absorber with that gap, a film's efficiency would be 9.7%."]}, "run_times": {"this_property": ["HSE06 single point with band energies (10 atoms, 81 k-points, bands at 5 k-points, spin-polarised): 33 s on 16 vCPUs (AMD EPYC).", "r²SCAN+U single point with independent-particle optics, 2 runs (10 atoms, 432 k-points, spin-polarised): 2.2 min (1 k-point for the optics, 34 empty bands) and 13 min (45 empty bands) on 4 vCPUs (AMD EPYC).", "Together these used 70 vCPU-minutes."]}}